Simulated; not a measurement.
{"formula": "AgB2PO6", "space_group": "C2/c", "property": "lattice thermal conductivity", "of": {"temperature_K": 600}, "method": {"name": "the phonons' Boltzmann equation with three-phonon, four-phonon and isotope scattering, and wave-like tunnelling between branches, on forces from r²SCAN+rVV10", "program": "The DFT code, phono3py 4.13 and FourPhonon 1.3, with our own scripts for the force constants", "known_error": "In our tests near 300 K, some in PBEsol, crystals that were too anharmonic for this method or had imaginary modes came out at 0.3 to 4 times the measured value."}, "notes": ["The crystal is taken as perfectly ordered, and any mixing of its elements on one kind of site, as in a solid solution, would usually lower the conductivity, and greatly if their masses differ widely.", "Wavevectors q are in the reciprocal axes of the conventional cell.", "The remaining notes are on the crystal's structure and ground state.", "r²SCAN+rVV10 puts Cu's and Ag's filled d levels too high, so such a compound's gap is typically 0.8 to 1.5 eV too narrow, and can close."], "caution": "Some of these results are doubtful; see the notes after them.", "structure": {"cell": {"a": 9.995, "b": 10.351, "c": 4.627, "beta": 111.7}, "sites": [["Ag", "4e", 0, 0.0742, 0.25], ["B", "8f", 0.191, 0.4533, 0.0667], ["P", "4e", 0, 0.7258, 0.25], ["O", "8f", 0.0792, 0.3698, 0.032], ["O", "8f", 0.1097, 0.199, 0.6701], ["O", "8f", 0.2416, 0.4727, 0.8293]], "relaxed_in": "r²SCAN+rVV10", "starting_structure": "a calculated one from the Alexandria database"}, "values": {"conductivity_W_per_m_K": null}, "ground_state": {"method": "r²SCAN+rVV10", "program": "dft", "energy_above_hull_meV_per_atom": 105, "magnetic_order": "none"}, "notes_on_the_results": {"notes": ["The conductivity isn't settled, since at 600 K the calculated widths of its phonons are on average 19.2% of their frequencies, counting none as over 100%, and we trust this perturbation theory only up to 8%. Without four-phonon scattering, whose calculated rates are unsure once they are so high, the mean width would be 12.0%. The fitted force constants give no imaginary phonon.", "The solution itself came to 1.49 W/(m K), as a mean over directions. That and the figures below may be far off, and count as no values. In our tests, crystals that were too anharmonic mostly came out at 0.4 to 0.9 times their measured conductivities, but CuI at 4 times. The force constants were fitted to the forces in 70 randomly displaced supercells, with Born charges found by perturbation theory with r²SCAN.", "By direction, the solution came to 1.09 W/(m K) along a, 0.91 along b and 2.77 along c, and its principal values are 0.78, 0.91 and 2.77. The lowest lies 1° from the normal to b and c.", "The heat capacity is 3.05 MJ/(m³ K). In displacements as large as classical thermal motion's, the cubic forces are 19% of the harmonic ones. The strongest bonds set that figure, which says little of a loosely held atom. Over all the modes, most of which carry little heat, the phonons' widths are on average 19.2% of their frequencies, and would be 12.0% without four-phonon scattering. Four-phonon collisions make 29% of the scattering of those that carry the heat.", "Half of the heat is carried by phonons below 437 cm⁻¹, and nine tenths below 1011, in a spectrum that reaches 1450 and whose widest gap runs from 851 to 930. Half is carried by free paths of over 0.95 nm, in modes that hold 4.6% of the heat capacity. Half is carried by phonons that are faster than 3.7 km/s, and half by those that live longer than 0.25 ps. These medians follow whichever modes still carry the heat, so more scattering can raise them. Those figures are of the mean over directions. In the worst one, half of the heat is carried by modes that hold 1.9% of the heat capacity, and the carriers' velocities have a median component that way of 1.1 km/s, and their lifetimes a median of 0.25 ps. In the best, those are 3.8%, 4.0 km/s and 0.26 ps.", "By frequency, in steps of 200 cm⁻¹ from zero, the shares of the heat are 25, 25, 12, 22, 4 and 9%, with 3% above 1200. By branch, counted from the lowest at each wavevector, the first 6 carry 3, 3, 0, 1, 1 and 0%, and the other 54 together 91%.", "These are the 8 modes with the largest shares of the heat on this mesh of 450 wavevectors, each with its number of equivalent wavevectors, its frequency, speed and lifetime, and their joint share: branch 1 at q = (0, 0, 1/9), ×2, 22 cm⁻¹, 2.4 km/s, 4.6 ps, 0.7%; branch 2 at q = (1/5, 1/5, 0), ×4, 24 cm⁻¹, 2.4 km/s, 3.0 ps, 0.7%; branch 2 at q = (1/5, 0, 0), ×2, 15 cm⁻¹, 2.1 km/s, 5.8 ps, 0.6%; branch 15 at q = (0, 1/5, 1/9), ×4, 167 cm⁻¹, 7.7 km/s, 0.29 ps, 0.5%; branch 15 at q = (0, 2/5, 1/9), ×4, 167 cm⁻¹, 7.3 km/s, 0.31 ps, 0.5%; branch 1 at q = (1/5, 0, −1/9), ×2, 21 cm⁻¹, 2.3 km/s, 3.2 ps, 0.5%; branch 19 at q = (0, 4/5, 2/9), ×4, 257 cm⁻¹, 7.1 km/s, 0.30 ps, 0.4%; branch 1 at q = (1/5, 1/5, 0), ×4, 19 cm⁻¹, 2.3 km/s, 2.1 ps, 0.4%. The modes nearest Γ also stand for the longer waves that the mesh misses, so their shares, and those of the lowest frequencies, depend on the mesh. The four-phonon rates are sampled at random, so the lifetime and share of a mode that is scattered mostly that way can be far off.", "It would be 21% higher without four-phonon scattering, 1% higher with one isotope of each element, and the same by relaxation times. Tunnelling between modes gives 59% of it, or 0.87 W/(m K), which is left out of the shares of the heat above. In grains of 100 nm, whose walls scatter every phonon, it is 1.48 W/(m K), or 99% as much. That includes 0.87 W/(m K) of tunnelling, which was calculated again with the walls' scattering added to the modes' widths. Of the heat in those grains, tunnelling aside, half is carried below 443 cm⁻¹ and nine tenths below 1011, and the lowest three branches carry 6%. With tunnelling, the conductivity within such a grain is 1.08 W/(m K) along a, 0.91 along b and 2.75 along c. Tunnelling isn't calculated again for the mean values without four-phonon scattering and with one isotope of each element, but is held at 0.87 W/(m K).", "By the fitted force constants, the lowest optical mode at Γ is 38 cm⁻¹, moving the atoms mostly along a, with 91% of its kinetic energy on Ag; and the lowest mode of the waves that double the cell, at q = (1, 0, 1/2), is 18 cm⁻¹, with 85% of its kinetic energy on Ag and 10% on O. Under 40 cm⁻¹ the fit can be off by tens of cm⁻¹, and can hide a weak instability. A mode can be low because its atoms are heavy, so these shares needn't show which atom is held most loosely.", "At 600 K its phonons are strongly damped. Heat then also shifts their frequencies, which is left out, and can change the value by a third or more.", "Its harmonic spectrum, by frozen waves, leaves it unsettled whether any mode is imaginary. The lowest came out at 5i cm⁻¹ at q = (2/5, 0, −2/5)."]}, "run_times": {"this_property": ["Drawing of randomly displaced supercells: 3 s on 4 vCPUs (AMD EPYC).", "r²SCAN+rVV10 single point, 74 runs: from 6 s (60 atoms, 2×2×2 k-mesh) to 20 s (100 atoms, 2×2×2 k-mesh) on 16 vCPUs, summing to 12 min.", "r²SCAN DFPT permittivity and Born charges with their ground state (20 atoms, 81 k-points, further k-points of its own for the field's response): 14 s on 16 vCPUs (AMD EPYC).", "phono3py and FourPhonon, phonon Boltzmann transport with three-phonon scattering and randomly sampled four-phonon processes, after a fit of force constants to given forces (20 atoms, 450 three-phonon q-points): 8.5 min on 16 vCPUs (Intel Xeon).", "Together these used 5.7 vCPU-hours."]}}